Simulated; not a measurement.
{"formula": "Rb4GeSe4", "space_group": "P4_2/nmc", "property": "band gap", "method": {"name": "HSE06, without phonons or spin–orbit coupling, but for the values that name the coupling", "program": "dft", "known_error": "In our tests on 150 semiconductors to which it gave 1 to 4 eV, HSE06 missed the measured gap by 0.3 eV on average, and was up to about 1 eV too narrow in ionic ones."}, "notes": ["In our tests on 16 gaps under 4 eV, HSE06 with the coupling was 0.2 eV narrower than measured on average, and it can be 1 eV narrower in an ionic crystal."], "caution": "The crystal's structure or ground state is in some doubt; see the notes after the results.", "structure": {"origin_choice": 2, "cell": {"a": 9.482, "c": 7.13}, "sites": [["Rb", "8g", 0.25, 0.024, 0.5877], ["Ge", "2a", 0.75, 0.25, 0.75], ["Se", "8g", 0.25, 0.541, 0.0677]], "relaxed_in": "r²SCAN+rVV10", "starting_structure": "a calculated one from the Alexandria database"}, "values": {"band_gap_eV": 2.85, "gap_type": "direct", "valence_top_at": "Γ", "conduction_bottom_at": "Γ", "least_direct_gap_eV": 2.85, "band_gap_with_spin_orbit_eV": 2.8}, "ground_state": {"method": "r²SCAN+rVV10", "program": "dft", "energy_above_hull_meV_per_atom": 19, "band_gap_eV": 2.22, "magnetic_order": "none"}, "notes_on_the_results": {"notes": ["The gap with spin–orbit coupling is HSE06's, less the 0.05 eV that the coupling takes from the gap in r²SCAN on this structure.", "The remaining notes are on the crystal's structure and ground state.", "The crystal lies 19 meV per atom above another structure of this formula, one built by analogy with a form of K₄GeSe₄, in space group P-43n."]}, "run_times": {"this_property": ["HSE06 single point with band energies (18 atoms, 16 k-points, bands at 1 k-point): 51 s on 32 vCPUs (Intel Xeon).", "r²SCAN single point, 2 runs (18 atoms): 22 s (16 k-points) and 39 s (72 k-points) on 4 vCPUs (Intel Xeon).", "r²SCAN single point with band energies (18 atoms, 16 k-points, bands at 31 k-points): 12 s on 16 vCPUs (Intel Xeon).", "r²SCAN single point with band energies (18 atoms, 16 k-points, bands at 13 k-points): 31 s on 4 vCPUs (Intel Xeon).", "r²SCAN+SOC single point with band energies (18 atoms, 16 k-points, with a search for the band edges over many further k-points): 23 s on 16 vCPUs (Intel Xeon).", "Together these used 43 vCPU-minutes.", "Of these, the runs added for a study of the band edges with spin–orbit coupling (methods run: r²SCAN, r²SCAN+SOC) used 15 vCPU-minutes.", "A calculation may also rest on runs that weren't added for it."]}}